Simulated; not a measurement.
{"material": "amorphous In₆₄Sn₂₉Ga₇ oxide", "family": "amorphous oxide semiconductors", "design": {"base": "In", "second": "Sn", "second_percent": 29, "third": "Ga", "third_percent": 7, "fourth": null, "fourth_percent": 0}, "nominal_atomic_percent": {"Ga": 2.65, "In": 24.2, "O": 62.19, "Sn": 10.96}, "method": "One cell of this glass, which learned potentials quenched from the melt and DFT then relaxed. One cell's values scatter about the glass's. Springs kept the hot anions from pairing. So fast a quench leaves more disorder than a real glass has, and the composition may really crystallise or unmix. VASP then calculated the cells in r²SCAN+rVV10 at one k-point, without spin. A cell counts as relaxed if no force is over 0.15 eV/Å. A learned potential proposes how the ions follow a strain or a field, and directions in which it slides are pinned. That can leave one cell's modulus a fifth too high. The moduli are Voigt's averages, an upper bound. Neighbours are counted within 1.32 times the cation's usual distance to its three nearest anions, and their means are over the cations. The mean bond length averages each kind of bond's median. The formation energy is from the elements' crystals and molecules, whose runs had their own cutoff and k-meshes, with no correction. The electrons' responses are plain r²SCAN's. ε∞ is from our DFT code, by perturbation theory on a 3×3×3 mesh, with the cells as VASP had relaxed them. The ions' part of κ is VASP's, with Born charges from a finite field at one k-point. The spectrum is VASP's, of independent electrons on a 3×3×3 mesh, with the empty bands raised by HSE06's shift. Tauc's line is fitted where α is 30,000 to 200,000 per cm, and no gap is given where it ends well below the cells' lowest transitions. The index is at 633 nm, from our DFT code's ε∞, with that spectrum's dispersion.", "check_against_measurements": {"summary": "Against measurements on dense films and bulk glasses of oxides and oxynitrides, this method's mean error, and its root-mean-square error in a change, were: density 1% low and 5% (45 cases); Young's modulus 18% low and 21% (29 cases); index 1% high and 3% (34 cases); dielectric constant κ 3% low and 37% (76 cases); Tauc gap 13% low and 23% (31 cases, and 1 with no value). Over amorphous materials of all sorts, they were 1% high and 2% for 50 bond lengths, and 1% high and 13% for 53 coordination numbers. No formation energy or thermal conductivity was compared. Those cases had ε∞ from VASP's finite field at one k-point, so the index and κ with our DFT code's ε∞ haven't been compared with measurements.", "properties": {"density": {"bar": "met", "least_change_taken_as_resolved": "12%"}, "Young's modulus": {"bar": "missed, with an error in a change of 21% (23% among films), against a bar of 11% and 64% for predicting no change", "least_change_taken_as_resolved": "26%"}, "refractive index": {"bar": "missed, with an error in a change of 4.1% among films, against a bar of 3.5% and 19% for predicting no change", "least_change_taken_as_resolved": "7%"}, "dielectric constant κ": {"bar": "missed, with an error in a change of 37% (45% among films), against a bar of 15% and 90% for predicting no change", "least_change_taken_as_resolved": "57%"}, "mean bond length": {"bar": "missed, with an error in a change of 2.7% among films, against a bar of 2% and 22% for predicting no change", "least_change_taken_as_resolved": "4%"}, "mean coordination number": {"bar": "missed, with an error in a change of 13% (15% among films), against a bar of 10% and 69% for predicting no change", "least_change_taken_as_resolved": "17%"}}}, "atoms_in_the_cell": {"Ga": 3, "In": 23, "O": 61, "Sn": 11}, "density_g_per_cm3": 6.693, "youngs_modulus_gpa": 104.11, "mean_coordination": 5.649, "mean_bond_length_angstrom": 2.114, "formation_energy_ev_per_atom": -1.778, "static_dielectric_constant": 16.214, "refractive_index": 2.194, "bulk_modulus_gpa": 110.066, "shear_modulus_gpa": 38.779, "electronic_dielectric_constant": 4.468, "hse06_gap_between_levels_at_gamma_ev": 1.984, "failures": [], "structure_from_the_learned_potential": {"cubic_cell_side_angstrom": 10.856, "positions_angstrom": {"Ga": [[3.067, 2.782, 1.833], [4.527, 4.869, 4.238], [4.02, 0.975, 6.305]], "In": [[0.136, 6.74, 6.264], [1.875, 5.152, 10.41], [0.621, 0.388, 7.615], [5.86, 4.163, 0.906], [8.995, 2.734, 10.33], [10.702, 2.951, 2.54], [4.197, 7.025, 1.994], [0.611, 8.227, 0.089], [8.66, 9.757, 10.451], [6.099, 0.877, 0.499], [3.688, 2.633, 9.383], [4.537, 10.325, 3.221], [7.84, 4.865, 3.652], [1.189, 6.115, 2.879], [8.785, 7.23, 8.434], [5.377, 6.305, 9.315], [9.251, 5.67, 0.514], [3.354, 5.175, 7.111], [8.655, 0.32, 2.898], [8.429, 9.671, 6.011], [6.641, 1.843, 8.368], [3.063, 8.885, 5.683], [6.101, 2.188, 3.718]], "O": [[3.278, 6.075, 9.045], [8.403, 6.412, 2.304], [4.357, 10.097, 6.76], [7.23, 3.317, 2.289], [7.041, 0.109, 7.358], [6.514, 0.415, 2.429], [0.33, 8.24, 2.202], [10.642, 1.033, 3.47], [2.325, 7.151, 6.563], [3.127, 6.067, 3.586], [10.849, 2.689, 6.516], [4.673, 8.526, 4.32], [10.008, 9.549, 4.216], [1.295, 4.823, 6.37], [7.824, 0.935, 10.069], [2.428, 0.884, 9.798], [4.253, 9.102, 1.565], [5.117, 10.556, 9.928], [7.736, 6.02, 5.435], [9.76, 8.298, 6.978], [7.816, 4.365, 10.674], [9.738, 1.612, 1.063], [1.739, 3.29, 3.456], [4.567, 8.089, 8.498], [8.851, 9.548, 1.663], [7.164, 6.007, 8.322], [1.712, 9.506, 7.38], [5.7, 2.586, 10.247], [9.829, 5.508, 7.521], [10.574, 6.704, 4.254], [9.386, 3.476, 4.236], [10.72, 4.911, 1.817], [2.184, 1.344, 6.33], [9.684, 0.408, 6.557], [4.588, 1.057, 4.554], [9.441, 7.546, 10.497], [10.671, 1.927, 9.079], [2.081, 3.778, 8.636], [5.417, 6.145, 0.507], [10.566, 4.399, 10.042], [2.465, 8.862, 10.244], [5.156, 4.413, 8.126], [1.504, 10.544, 1.289], [2.446, 9.995, 4.052], [7.789, 1.053, 4.658], [1.385, 2.531, 1.04], [2.151, 6.598, 1.038], [3.627, 3.768, 5.535], [0.87, 6.939, 9.233], [7.648, 8.658, 4.138], [6.287, 3.847, 4.965], [5.037, 6.03, 5.951], [10.668, 10.158, 9.983], [5.777, 6.094, 3.349], [7.902, 3.11, 7.21], [7.369, 8.745, 9.253], [4.001, 1.041, 1.482], [3.513, 3.861, 0.283], [4.549, 3.538, 2.74], [6.781, 8.434, 6.615], [4.676, 1.854, 7.738]], "Sn": [[3.396, 10.366, 0.187], [1.753, 3.076, 5.401], [2.48, 7.934, 8.5], [6.66, 4.826, 6.756], [0.152, 4.002, 8.077], [6.241, 7.415, 4.947], [0.751, 10.138, 3.124], [9.283, 7.989, 3.129], [9.053, 2.16, 5.746], [5.85, 9.534, 8.083], [0.627, 1.018, 10.82]]}}, "structure_relaxed_by_dft": {"cubic_cell_side_angstrom": 10.838, "positions_angstrom": {"Ga": [[3.057, 2.777, 1.848], [4.522, 4.85, 4.247], [3.989, 0.961, 6.287]], "In": [[0.136, 6.729, 6.262], [1.875, 5.131, 10.42], [0.617, 0.336, 7.64], [5.841, 4.16, 0.932], [8.941, 2.742, 10.309], [10.693, 2.97, 2.535], [4.204, 7.031, 2.012], [0.606, 8.221, 0.08], [8.641, 9.739, 10.423], [6.086, 0.872, 0.495], [3.686, 2.638, 9.374], [4.55, 10.295, 3.211], [7.839, 4.86, 3.644], [1.194, 6.139, 2.885], [8.753, 7.235, 8.401], [5.367, 6.286, 9.318], [9.241, 5.676, 0.505], [3.346, 5.152, 7.108], [8.657, 0.38, 2.845], [8.416, 9.677, 5.98], [6.615, 1.834, 8.351], [3.064, 8.835, 5.656], [6.094, 2.175, 3.719]], "O": [[3.274, 6.046, 9.05], [8.394, 6.411, 2.294], [4.361, 10.058, 6.716], [7.236, 3.284, 2.286], [7.035, 0.107, 7.339], [6.503, 0.401, 2.425], [0.336, 8.242, 2.191], [10.657, 1.058, 3.471], [2.327, 7.116, 6.549], [3.129, 6.057, 3.593], [10.82, 2.709, 6.498], [4.672, 8.48, 4.284], [9.988, 9.56, 4.205], [1.291, 4.82, 6.354], [7.811, 0.926, 10.049], [2.408, 0.894, 9.767], [4.251, 9.095, 1.545], [5.096, 10.539, 9.9], [7.742, 6.004, 5.439], [9.748, 8.305, 6.958], [7.779, 4.381, 10.669], [9.702, 1.625, 1.069], [1.762, 3.275, 3.443], [4.56, 8.061, 8.475], [8.843, 9.549, 1.653], [7.145, 5.997, 8.315], [1.73, 9.471, 7.365], [5.699, 2.585, 10.238], [9.792, 5.501, 7.511], [10.556, 6.722, 4.253], [9.372, 3.465, 4.228], [10.707, 4.927, 1.829], [2.147, 1.315, 6.311], [9.682, 0.406, 6.563], [4.577, 1.045, 4.538], [9.418, 7.557, 10.47], [10.62, 1.941, 9.06], [2.067, 3.765, 8.627], [5.414, 6.148, 0.526], [10.542, 4.401, 10.045], [2.45, 8.857, 10.215], [5.148, 4.375, 8.116], [1.486, 10.551, 1.278], [2.455, 9.949, 4.024], [7.793, 1.032, 4.648], [1.373, 2.566, 1.012], [2.164, 6.596, 1.046], [3.624, 3.727, 5.543], [0.863, 6.922, 9.211], [7.629, 8.636, 4.123], [6.298, 3.817, 4.977], [5.031, 6.007, 5.945], [10.652, 10.163, 9.936], [5.792, 6.058, 3.342], [7.907, 3.102, 7.221], [7.327, 8.725, 9.252], [3.985, 1.046, 1.479], [3.525, 3.864, 0.299], [4.554, 3.525, 2.754], [6.785, 8.41, 6.609], [4.651, 1.817, 7.736]], "Sn": [[3.378, 10.359, 0.178], [1.739, 3.065, 5.397], [2.486, 7.904, 8.486], [6.661, 4.807, 6.757], [0.135, 4.0, 8.075], [6.245, 7.393, 4.944], [0.754, 10.135, 3.117], [9.268, 7.996, 3.115], [9.042, 2.15, 5.746], [5.835, 9.516, 8.061], [0.612, 1.043, 10.792]]}}, "run_times": ["r²SCAN response to a field in our DFT code, 4 runs (98 to 103 atoms): 27 to 32 s each on one H100."]}